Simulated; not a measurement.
{"formula": "TaCuGa", "space_group": "Amm2", "property": "optical response and colour of a metal", "method": {"name": "r²SCAN", "program": "dft", "known_error": "In our tests on 21 metals, its reflectance near 633 nm missed the measured one by 4 percentage points in the median, but by 19 to 28 in copper, TiN and AuAl₂, and in an earlier test by 38 in VN."}, "notes": ["The spectrum is that of independent particles, without local fields or spin–orbit coupling. The free electrons' damping isn't calculated, but taken as 0.1 eV. The transitions between bands are smeared by 0.1 eV, and their lifetimes, which would smooth peaks and dips, are left out.", "A reflectance is a flat surface's at normal incidence, and the colour is that of its mirror reflection in daylight. They and ε are means over polarisations. The film is free-standing and has that mean ε, and the sunlight is AM1.5G. The sphere is far smaller than the wavelength, and a value for a range is a mean over photon energy.", "r²SCAN puts the filled d bands of Cu too high, so any transitions from them begin too low, in a true metal by some tenths of an eV.", "The lowest plasmon is taken as the first energy at which ε₁ rises through zero with an ε₂ under 2, or under 5 if that zero is sharp. The strongest peak of energy loss can lie far higher. Over 8 eV ε₁ often grazes zero, so the plasmon can be many eV wide, and another zero could have counted. Its energy hasn't been tested against measurement."], "structure": {"cell": {"a": 8.004, "b": 5.011, "c": 8.506}, "sites": [["Ta", "4c", 0.1812, 0, 0], ["Ta", "4c", 0.3123, 0, 0.3291], ["Cu", "2a", 0, 0, 0.494], ["Cu", "2b", 0.5, 0, 0.8261], ["Cu", "4d", 0, 0.2379, 0.2532], ["Ga", "4c", 0.2378, 0, 0.6708], ["Ga", "4e", 0.5, 0.2405, 0.0708]], "relaxed_in": "r²SCAN", "starting_structure": "a guess, made by putting other elements into another crystal's structure, and relaxing or resizing it with learned potentials"}, "values": {"unscreened_plasma_energy_of_free_electrons_eV": 2.58, "least_unscreened_plasma_energy_over_polarisations_eV": 2.06, "polarisation_of_plasmon_and_onset": "along a", "lowest_plasmon_eV": 17.87, "interband_onset_eV": null, "reflectance_percent": {"450 nm": 48, "550 nm": 51, "633 nm": 58, "650 nm": 58}, "permittivity_at_633_nm": {"ε1": -3.2, "ε2": 22}, "interband_ε2": {"0.5 eV": 60, "0.75 eV": 47, "1 eV": 45, "1.25 eV": 46, "1.5 eV": 34, "2 eV": 21, "3 eV": 14, "5 eV": 12}, "plasmonic_quality_−ε1/ε2_at_633_nm": 0.14, "colour_CIELAB": {"L*": 77, "a*": 3, "b*": 4, "C*": 5}, "sunlight_absorbed_by_an_opaque_piece_percent": 42, "daylight_through_a_10_nm_film_percent": 25, "width_of_hyperbolic_range_eV": 0.0, "absorption_of_a_small_sphere_in_water_um2_per_um3": {"400 to 700 nm": 15, "700 to 1350 nm": 3.9}, "mean_interband_ε2_from_800_to_2500_nm": 46}, "ground_state": {"method": "r²SCAN", "program": "dft", "energy_above_hull_meV_per_atom": 39, "magnetic_order": "none"}, "notes_on_the_results": {"notes": ["The free electrons' plasma energy is 2.58 eV (3.3 along a, 2.1 along b and 2.1 along c). The plasmon is given for light polarised along a, where the crystal conducts best. That polarisation's ε₁ first rises through zero at 1.00 eV, but with an ε₂ of 49 that is too damped to count as a plasmon. The lowest zero that is sharp, or has little loss, is the plasmon at 17.87 eV.", "For light polarised along a, the ε₂ of the transitions between bands is already over 1 at 0.3 eV, the lowest energy that is looked at, so no onset is given. A clear window, in which it stays under 1 just above the plasmon, is looked for only where the plasmon lies under 5 eV.", "At 633 nm, depending on the polarisation, it reflects 62% along a, 57% along b and 56% along c, a contrast of 5 points by the unrounded values.", "The absorption of a small sphere of it in water has no strong, clear peak between 0.5 and 5 eV, but rises to 39 μm² per μm³ by 5 eV. The sphere's plasmon needs ε₁ near −3.5 and a small ε₂.", "From 2.10 eV to 2.91 eV, ε₁ is negative for one polarisation and positive for another, and that is the widest of several such stretches. But to count as hyperbolic it has to be larger in size than ε₂ in both, and no such range is 0.05 eV wide. Within that stretch it comes nearest at 2.74 eV, where ε is −1.8 + 12i along a, 1.3 + 16i along b and 2.2 + 15i along c.", "The remaining notes are on the crystal's structure and ground state.", "The crystal lies 39 meV per atom above another structure of this formula, one from our own calculations in space group Cmcm."]}, "run_times": {"this_property": ["r²SCAN single point with independent-particle optics (12 atoms, 360 k-points, 180-point k-mesh for the optics, 165 bands, k·p interpolation between the k-points): 4.2 min on 4 vCPUs (Intel Xeon)."]}}